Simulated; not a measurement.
{"formula": "LaAu8Bi3", "space_group": "R3m", "property": "optical response and colour of a metal", "method": {"name": "r²SCAN", "program": "dft", "known_error": "In our tests on 21 metals, its reflectance near 633 nm missed the measured one by 4 percentage points in the median, but by 19 to 28 in copper, TiN and AuAl₂, and in an earlier test by 38 in VN."}, "notes": ["The spectrum is that of independent particles, without local fields or spin–orbit coupling. The free electrons' damping isn't calculated, but taken as 0.1 eV. The transitions between bands are smeared by 0.1 eV, and their lifetimes, which would smooth peaks and dips, are left out.", "A reflectance is a flat surface's at normal incidence, and the colour is that of its mirror reflection in daylight. They and ε are means over polarisations. The film is free-standing and has that mean ε, and the sunlight is AM1.5G. The sphere is far smaller than the wavelength, and a value for a range is a mean over photon energy.", "r²SCAN puts the filled d bands of Au too high, so any transitions from them begin too low, in a true metal by some tenths of an eV. r²SCAN misplaces the f levels of La, so the transitions from or to them are unreliable.", "The lowest plasmon is taken as the first energy at which ε₁ rises through zero with an ε₂ under 2, or under 5 if that zero is sharp. The strongest peak of energy loss can lie far higher. Over 8 eV ε₁ often grazes zero, so the plasmon can be many eV wide, and another zero could have counted. Its energy hasn't been tested against measurement."], "values": {"unscreened_plasma_energy_of_free_electrons_eV": 2.41, "polarisation_of_plasmon_and_onset": "none, as they are those of the mean ε", "lowest_plasmon_eV": 11.29, "interband_onset_eV": null, "reflectance_percent": {"450 nm": 59, "550 nm": 61, "633 nm": 61, "650 nm": 61}, "permittivity_at_633_nm": {"ε1": -1.1, "ε2": 30}, "interband_ε2": {"0.5 eV": 49, "0.75 eV": 52, "1 eV": 45, "1.25 eV": 36, "1.5 eV": 41, "2 eV": 29, "3 eV": 16, "5 eV": 7.4}, "plasmonic_quality_−ε1/ε2_at_633_nm": 0.04, "colour_CIELAB": {"L*": 82, "a*": 0, "b*": 2, "C*": 2}, "sunlight_absorbed_by_an_opaque_piece_percent": 39, "daylight_through_a_10_nm_film_percent": 16, "width_of_hyperbolic_range_eV": 0.0, "absorption_of_a_small_sphere_in_water_um2_per_um3": {"400 to 700 nm": 12, "700 to 1350 nm": 3.2}, "mean_interband_ε2_from_800_to_2500_nm": 44}, "structure": {"cell": {"a": 5.685, "c": 28.14}, "sites": [["La", "3a", 0, 0, 0], ["Au", "3a", 0, 0, 0.1875], ["Au", "3a", 0, 0, 0.687], ["Au", "9b", 0.1661, 0.8339, 0.2712], ["Au", "9b", 0.1674, 0.8326, 0.7702], ["Bi", "3a", 0, 0, 0.3799], ["Bi", "3a", 0, 0, 0.5025], ["Bi", "3a", 0, 0, 0.8712]], "relaxed_in": "r²SCAN", "starting_structure": "a calculated one from the Alexandria database"}, "ground_state": {"method": "r²SCAN", "program": "dft", "energy_above_hull_meV_per_atom": 51, "magnetic_order": "none"}, "notes_on_the_results": {"notes": ["The mean ε₁ first rises through zero at 0.28 eV, but with an ε₂ of 63 that is too damped to count as a plasmon. The lowest zero that is sharp, or has little loss, is the plasmon at 11.29 eV.", "Up to 8 eV, the mean ε₂ of the transitions between bands has a local peak of 53 at 0.6 eV. It is already over 1 at 0.3 eV, the lowest energy that is looked at, so no onset is given. A clear window, in which it stays under 1 just above the plasmon, is looked for only where the plasmon lies under 5 eV.", "At 633 nm, by axis, ε is 0.14 + 30i across c and −3.6 + 29i along c.", "The absorption of a small sphere of it in water has no strong, clear peak between 0.5 and 5 eV, but rises to 72 μm² per μm³ by 5 eV. The sphere's plasmon needs ε₁ near −3.5 and a small ε₂.", "From 1.68 eV to 1.96 eV, ε₁ is negative for one polarisation and positive for another. But to count as hyperbolic it has to be larger in size than ε₂ in both, and no such range is 0.05 eV wide. Within that stretch it comes nearest at 1.70 eV, where ε is 1.2 + 35i across c and −1.8 + 45i along c.", "The remaining notes are on the crystal's structure and ground state.", "Spin–orbit coupling takes the ground state's density of states at the Fermi level from 0.23 to 0.30 per eV per atom."]}, "run_times": {"this_property": ["r²SCAN single point with independent-particle optics (12 atoms, 256 k-points, 193 bands, k·p interpolation between the k-points): 2.8 min on 4 vCPUs (AMD EPYC)."]}}